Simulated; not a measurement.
{"formula": "Rb2KYBr6", "space_group": "P2_1/c", "property": "effective masses", "method": {"name": "r²SCAN+rVV10 without spin–orbit coupling or phonons, as the bare bands' conductivity masses, averaged over each edge's carriers at 300 K", "program": "The DFT code and BoltzTraP2 26.3.1"}, "notes": ["A carrier's mass is the harmonic mean over directions.", "The distance to the next band is the least at one k-point, among the states within 0.1 eV of the edge.", "A density-of-states mass gives the effective density of states at 300 K, and can lie under the conductivity mass where a band isn't parabolic.", "Coordinates of k are in the reciprocal axes of the conventional cell.", "The remaining notes are on the crystal's structure and ground state.", "The gap of a halide in r²SCAN+rVV10 is typically 25 to 35% too narrow, by our tests."], "caution": "Some of these results are doubtful; see the notes after them.", "values": {"electron_mass_mₑ": 6.7, "electron_masses_by_direction_mₑ": {"along b": 4.9, "at 4° from the normal to the ab plane": 5.9, "at 4° from a": 14}, "electron_density_of_states_mass_mₑ": 5.2, "effective_density_of_conduction_states_at_300_K_per_cm3": 3e+20, "conduction_bottom_at": "Γ", "distance_to_the_next_conduction_band_eV": 0.0, "hole_mass_mₑ": 18, "hole_masses_by_direction_mₑ": {"at 4° from the normal to the ab plane": 11, "along b": 22, "at 4° from a": 28}, "hole_density_of_states_mass_mₑ": 19, "effective_density_of_valence_states_at_300_K_per_cm3": 2.1e+21, "valence_top_at": "zone-boundary point k = (0.5, 0, 0)", "distance_to_the_next_valence_band_eV": 0.0}, "structure": {"cell": {"a": 7.679, "b": 8.418, "c": 13.543, "beta": 123.5}, "sites": [["Rb", "4e", 0.2164, 0.0863, 0.7509], ["K", "2a", 0, 0, 0], ["Y", "2d", 0.5, 0, 0.5], ["Br", "4e", 0.1489, 0.1723, 0.45], ["Br", "4e", 0.2784, 0.7138, 0.443], ["Br", "4e", 0.3773, 0.0327, 0.2656]], "relaxed_in": "r²SCAN+rVV10", "starting_structure": "a calculated one from the Alexandria database"}, "ground_state": {"method": "r²SCAN+rVV10", "program": "dft", "energy_above_hull_meV_per_atom": 9, "magnetic_order": "none"}, "notes_on_the_results": {"notes": ["With spin–orbit coupling the valence top is at Γ, so the holes' masses may differ from these."], "on_the_method": {"known_error": "We have no test on bands as narrow as its electrons' and holes', whose masses depend strongly on the functional, and whose real carriers often hop as small polarons."}}, "run_times": {"this_property": ["r²SCAN+rVV10 single point with band energies, 5 runs (20 atoms, 18 k-points): from 6 s (bands at 25 k-points) to 2.1 min (bands at 320 k-points) on 16 vCPUs, summing to 4.8 min.", "r²SCAN+rVV10 single point with band energies (20 atoms, 18 k-points, bands at 1 k-point): 23 s on 4 vCPUs (Intel Xeon).", "BoltzTraP2, band interpolation and Boltzmann transport (20 atoms, 22 bands, 418 irreducible k-points): 5 s on 4 vCPUs (Intel Xeon).", "Together these used 78 vCPU-minutes."]}}